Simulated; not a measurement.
{"formula": "RbLi2AsS4", "space_group": "I-42m", "property": "band gap", "method": {"name": "HSE06, without phonons or spin–orbit coupling, but for the values that name the coupling", "program": "dft", "known_error": "In our tests on 150 semiconductors to which it gave 1 to 4 eV, HSE06 missed the measured gap by 0.3 eV on average, and was up to about 1 eV too narrow in ionic ones."}, "notes": ["HSE06's band edges were sought on its k-mesh, at points where the ground state's bands lie at or near their edges, and where its own levels pointed to a narrower gap. So a place that symmetry doesn't fix is usually taken from those bands, and is only rough.", "Coordinates of k are in the reciprocal axes of the conventional cell."], "structure": {"cell": {"a": 6.683, "c": 8.443}, "sites": [["Rb", "2a", 0, 0, 0], ["Li", "4d", 0, 0.5, 0.25], ["As", "2b", 0, 0, 0.5], ["S", "8i", 0.1873, 0.1873, 0.3503]], "relaxed_in": "r²SCAN", "starting_structure": "a calculated one from the Alexandria database"}, "values": {"band_gap_eV": 3.03, "gap_type": "indirect, but nearly direct", "valence_top_at": "near k = (0.07, 0.05, 1)", "conduction_bottom_at": "zone-boundary point k = (0, 0, 1)", "least_direct_gap_eV": 3.04, "least_direct_gap_at": "zone-boundary point k = (0, 0, 1)", "band_gap_with_spin_orbit_eV": 3.02}, "ground_state": {"method": "r²SCAN", "program": "dft", "energy_above_hull_meV_per_atom": 3, "band_gap_eV": 2.25, "magnetic_order": "none"}, "notes_on_the_results": {"notes": ["At their nearest, the two edges' k-points lie 0.08 Å⁻¹ apart.", "The gap with spin–orbit coupling is HSE06's, less the 0.01 eV that the coupling takes from the gap in r²SCAN on this structure."]}, "run_times": {"this_property": ["HSE06 single point with band energies (8 atoms, 75 k-points, bands at 6 k-points): 15 s on 16 vCPUs (Intel Xeon).", "r²SCAN+SOC single point with band energies (8 atoms, 75 k-points, with a search for the band edges over many further k-points): 11 s on 16 vCPUs (AMD EPYC).", "Together these used 6.9 vCPU-minutes.", "Of these, the runs added for a study of the band edges with spin–orbit coupling (methods run: r²SCAN+SOC) used 2.9 vCPU-minutes.", "A calculation may also rest on runs that weren't added for it."]}}